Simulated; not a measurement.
{"formula": "LaIrGa", "space_group": "P-62m", "property": "optical response and colour of a metal", "method": {"name": "r²SCAN", "program": "dft", "known_error": "In our tests on 21 metals, its reflectance near 633 nm missed the measured one by 4 percentage points in the median, but by 19 to 28 in copper, TiN and AuAl₂, and in an earlier test by 38 in VN."}, "notes": ["The spectrum is that of independent particles, without local fields or spin–orbit coupling. The free electrons' damping isn't calculated, but taken as 0.1 eV. The transitions between bands are smeared by 0.1 eV, and their lifetimes, which would smooth peaks and dips, are left out.", "A reflectance is a flat surface's at normal incidence, and the colour is that of its mirror reflection in daylight. They and ε are means over polarisations. The film is free-standing and has that mean ε, and the sunlight is AM1.5G. The sphere is far smaller than the wavelength, and a value for a range is a mean over photon energy. The dip is the lowest clear local minimum from 390 to 750 nm, and its place is only rough.", "r²SCAN misplaces the f levels of La, so the transitions from or to them are unreliable.", "The lowest plasmon is taken as the first energy at which ε₁ rises through zero with an ε₂ under 2, or under 5 if that zero is sharp. The strongest peak of energy loss can lie far higher. Over 8 eV ε₁ often grazes zero, so the plasmon can be many eV wide, and another zero could have counted. Its energy hasn't been tested against measurement."], "caution": "The crystal's structure or ground state is in some doubt; see the notes after the results.", "structure": {"cell": {"a": 7.201, "c": 4.186}, "sites": [["La", "3f", 0.4173, 0, 0], ["Ir", "1a", 0, 0, 0], ["Ir", "2d", "1/3", "2/3", 0.5], ["Ga", "3g", 0.77, 0, 0.5]], "relaxed_in": "r²SCAN", "starting_structure": "a calculated one from the Alexandria database"}, "values": {"unscreened_plasma_energy_of_free_electrons_eV": 2.98, "least_unscreened_plasma_energy_over_polarisations_eV": 2.86, "polarisation_of_plasmon_and_onset": "along c", "lowest_plasmon_eV": 14.04, "interband_onset_eV": null, "reflectance_percent": {"450 nm": 53, "550 nm": 49, "633 nm": 54, "650 nm": 55}, "permittivity_at_633_nm": {"ε1": 0.25, "ε2": 19}, "dip_in_reflectance": {"wavelength_nm": 570, "reflectance_percent": 48}, "interband_ε2": {"0.5 eV": 84, "0.75 eV": 40, "1 eV": 39, "1.25 eV": 30, "1.5 eV": 23, "2 eV": 18, "3 eV": 15, "5 eV": 11}, "colour_CIELAB": {"L*": 76, "a*": 2, "b*": -3, "C*": 3}, "sunlight_absorbed_by_an_opaque_piece_percent": 42, "daylight_through_a_10_nm_film_percent": 24, "width_of_hyperbolic_range_eV": 0.0, "absorption_of_a_small_sphere_in_water_um2_per_um3": {"400 to 700 nm": 14, "700 to 1350 nm": 5.1}, "mean_interband_ε2_from_800_to_2500_nm": 39}, "ground_state": {"method": "r²SCAN", "program": "dft", "energy_above_hull_meV_per_atom": 31, "magnetic_order": "none"}, "notes_on_the_results": {"notes": ["The free electrons' plasma energy is 2.98 eV (2.9 across c and 3.2 along c). The plasmon is given for light polarised along c, where the crystal conducts best. That polarisation's ε₁ first rises through zero at 1.25 eV, but with an ε₂ of 18 that is too damped to count as a plasmon. The lowest zero that is sharp, or has little loss, is the plasmon at 14.04 eV.", "Up to 8 eV, the mean ε₂ of the transitions between bands has a local peak of 22 at 2.5 eV. For light polarised along c, the ε₂ of the transitions between bands is already over 1 at 0.3 eV, the lowest energy that is looked at, so no onset is given. A clear window, in which it stays under 1 just above the plasmon, is looked for only where the plasmon lies under 5 eV.", "At 633 nm, by axis, ε is −3.5 + 17i across c and 7.7 + 24i along c. Depending on the polarisation, it reflects 55% across c and 52% along c, a contrast of 3 points.", "Between 0.5 and 5 eV, a small sphere of it in water absorbs with its most prominent peak at 4.00 eV, where its cross-section for each volume is 36 μm² per μm³ and ε is 0.68 + 9.8i for the polarisation that absorbs most. By 5 eV that cross-section has risen further, to 48. The sphere's plasmon needs ε₁ near −3.5 and a small ε₂.", "From 1.25 eV to 2.10 eV, ε₁ is negative for one polarisation and positive for another, and that is the widest of several such stretches. But to count as hyperbolic it has to be larger in size than ε₂ in both, and no such range is 0.05 eV wide. Within that stretch it comes nearest at 1.36 eV, where ε is −7.8 + 31i across c and 4.1 + 16i along c.", "The remaining notes are on the crystal's structure and ground state.", "The crystal lies 31 meV per atom above another structure of this formula, one built by analogy with a form of CeIrGa, in space group Pnma."]}, "run_times": {"this_property": ["r²SCAN single point with independent-particle optics (9 atoms, 396 k-points, 168 bands, k·p interpolation between the k-points): 2.0 min on 4 vCPUs (AMD EPYC)."]}}